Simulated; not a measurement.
{"title": "Co-reactant's ligand exchange, on β-Si₃N₄(0001) with 6.0 NH₂ and 6.0 NH per nm²: first Hf(NMe₂)₄ binds at N–H and loses NMe₂ as HNMe₂; then NH₃ replaces the grafted group's NMe₂ with NH₂, releasing HNMe₂ (twice); and in this step NH₃ replaces the grafted group's NMe₂ with NH₂, releasing HNMe₂", "sort": "co-reactant's ligand exchange", "process": "Steps of this sort occur in a co-reactant's half-cycle of atomic layer deposition. These molecules and this surface are one of many combinations that were calculated for comparison, and need not be a working process.", "equation": "N–Hf(NH₂)₂(NMe₂)* + NH₃ → N–Hf(NH₂)₃* + HNMe₂", "notation": "A star marks what is bound to the surface. The atoms before a grafted atom count the surface's hydrogens that its ligands have taken, and it may be bonded to more. NMe₂ is dimethylamido.", "surface": "β-Si₃N₄(0001) with 6.0 NH₂ and 6.0 NH per nm², carrying the product of N–H* + Hf(NMe₂)₄ → N–Hf(NMe₂)₃* + HNMe₂, and then of N–Hf(NMe₂)₃* + NH₃ → N–Hf(NH₂)(NMe₂)₂* + HNMe₂, and then of N–Hf(NH₂)(NMe₂)₂* + NH₃ → N–Hf(NH₂)₂(NMe₂)* + HNMe₂. Its Hf atom is bonded to one N, one NH and one NH₂ of the face's own", "molecules": ["Hf(NMe₂)₄, tetrakis(dimethylamido)hafnium (TDMAH)", "NH₃, ammonia", "HNMe₂, dimethylamine"], "series": [{"series": "on β-Si₃N₄(0001) with 6.0 NH₂ and 6.0 NH per nm²: first M(NMe₂)₄ binds at N–H and loses NMe₂ as HNMe₂; then NH₃ replaces the grafted group's NMe₂ with NH₂, releasing HNMe₂ (twice); and in this step NH₃ replaces the grafted group's NMe₂ with NH₂, releasing HNMe₂", "what_changes": "the central atom M", "here": "Hf"}, {"series": "on β-Si₃N₄(0001) with 6.0 NH₂ and 6.0 NH per nm²: first HfL₄ binds at N–H and loses L as HL; then NH₃ replaces the grafted group's L with NH₂, releasing HL (twice); and in this step NH₃ replaces the grafted group's L with NH₂, releasing HL", "what_changes": "the ligand L", "here": "NMe₂"}, {"series": "on β-Si₃N₄(0001) with 6.0 NH₂ and 6.0 NH per nm²: NH₃ replaces one NMe₂ of grafted Hf(NMe₂)₄ after another", "what_changes": "the number of ligands already replaced", "here": 2}], "method": {"slab": "The slab was cut from the bulk crystal, with five atomic planes. Its lowest layers are held at the bulk's places, and their cut bonds are capped with H. Its top was annealed with the learned potential PET-MAD-S 1.6, and r²SCAN+rVV10 then chose among several forms. The cell has r²SCAN+rVV10's own lattice constants. The crystal's own narrow channels run straight through the slab, to its held back. For this record DFT relaxed all but the 60 held atoms of the slab's 174 (HfSi₄₅C₂H₅₄N₇₂), in a periodic cell of 13.16 by 13.16 Å at 120° (1.50 nm²) that is 27.5 Å high.", "dft": "Plane-wave PAW DFT in our DFT code, with a cutoff of 510 eV (around which the plane waves fade out), the Γ point alone, Gaussian smearing of 0.01 eV and a dipole correction. Each gas is one molecule in a box, at the same cutoff. Structures were converged on r²SCAN+rVV10's own forces, to 0.03 eV/Å unless a doubt says otherwise, by our optimiser, in which a learned potential only chooses the next point. Each energy is then a single point with a search for lower electronic states, magnetic ones included. The values in HSE06-D3(BJ), rev-vdW-DF2, RPBE and ωB97M-V are such single points on r²SCAN+rVV10's structures, and not those methods' own minima or saddles. RPBE has no dispersion term, so can put a state that dispersion binds, as it does a large adsorbed molecule, far too high.", "search": "Paths were searched with the potential PET-MAD (PET-MAD-S 1.6, learned from r²SCAN without spin), with D3(BJ) added. From 4 choices of reacting atoms it relaxed 194 poses with the bonds half made, tried to climb from 9 of them to saddles, and drove the bonds from 20 other starts, and found 19 paths, repeats included. The choices were of these sorts: at the grafted Hf, with the molecule's hydrogen going straight to the NMe₂; at the grafted Hf, with the molecule's proton passed on by an NH₂ bonded to one Si; at the grafted Hf, with the molecule's proton passed on by an NH bonded to two Si; at the grafted Hf, with the molecule's proton passed on by an NH₂ bonded to one Hf and one Si. A second learned potential made 126 further searches for saddles and relaxed 200 poses of the adsorbed gas. 5 of the lowest paths were then tried in DFT. The record gives one that runs downhill from the gas if there is one, and otherwise the lowest, preferring those without side reactions. Each saddle has a negative curvature in DFT, and was followed down on both sides. A lower path, or another reaction altogether, may exist. Any barrier between the gas and the path's start wasn't searched for in DFT.", "zero_point_terms": "They are harmonic, from the vibrations of 13 atoms at and around the reacting bonds, with all the others held. Each is for r²SCAN+rVV10's own states, and needn't suit a method whose value is between others. None is given for a value whose free molecule isn't wholly among those atoms.", "warnings": "The optimiser's points go through the program's interface for dynamics, which can warn of a trajectory's energy whenever the search jumps to an unrelated structure. A real change of electronic state at a given structure shows against its single point, and is then listed as a doubt."}, "known_errors": ["This sort of step missed our check against measurements. Against 4 measured apparent activation energies, of silanes with silica's OH and of water with Al–CH₃, with zero-point terms added, r²SCAN+rVV10 was off by 0.27 eV on average (31% of their mean size), and too low in 2. On the same structures the error was 0.26 eV (30%) in HSE06-D3(BJ), 0.28 eV (33%) in rev-vdW-DF2, 0.48 eV (56%) in RPBE. Of 5 differences over 0.3 eV between those cases, r²SCAN+rVV10 had the right sign in 3, and was off by 0.45 eV (55%) on average. One reference was measured in supercritical CO₂, and one is our slope through two measured rates. No barrier of a metal precursor, or on a nitride, was checked. As a rough test of energies, one molecule's ligand exchanges in r²SCAN+rVV10 released this share of a whole cycle's measured heat, which includes the film's condensation: 72% for Al₂O₃.", "In 97 random steps of this kind, searched with one potential, a second search with twice the tries found a path more than 0.1 eV lower, or one with no barrier, in 16, where barriers averaged 0.9 eV. Three slower ones hadn't ended, and neither search can find a mechanism that wasn't among its routes.", "On our structures, mostly of non-metals, VASP's single points repeated 133 of r²SCAN+rVV10's barriers to 0.008 eV on average (1% of their mean size), and 159 reaction energies to 0.012 eV (1%). A finer k-mesh moved such values by under 0.01 eV on average (under 1%), and by 0.17 eV at most.", "Energies are electronic ones, extrapolated to no smearing, with no zero-point, thermal or entropy terms and no spin–orbit coupling. They hold for this slab and coverage, and the slab's size wasn't varied for this case."], "reacting_bonds": {"site_and_mechanism": "at the grafted Hf, with the molecule's hydrogen going straight to the NMe₂", "bonds_to_form": ["H176–N160", "Hf158–N175"], "bonds_to_break": ["N175–H176"], "bonds_free_to_break_or_stay": ["Hf158–N160"]}, "outcome": "One saddle was found on the path. The path's largest rise is from the adsorbed complex to the products apart.", "values": [{"quantity": "barrier", "definition": "The energy of the saddle less that of the adsorbed complex. The path itself starts 0.08 eV above the latter, and no barrier between those two was calculated.", "eV": {"r²SCAN+rVV10": 0.88, "HSE06-D3(BJ)": 0.88, "rev-vdW-DF2": 0.83, "RPBE": 0.74, "ωB97M-V": 1.02}, "agreement": "The slab's 4 methods with dispersion span 0.19 eV, or 22% of r²SCAN+rVV10's value.", "zero_point_term_to_add_eV": {"r²SCAN+rVV10": -0.16}}, {"quantity": "saddle's energy from the gas", "definition": "The energy of the saddle less that of the reactants apart. It's negative where the saddle lies below the gas's level.", "eV": {"r²SCAN+rVV10": 0.15, "HSE06-D3(BJ)": 0.14, "rev-vdW-DF2": 0.14, "RPBE": 0.3, "ωB97M-V": 0.34}, "agreement": "The slab's 4 methods with dispersion agree on the sign, and span 0.20 eV, or 133% of r²SCAN+rVV10's value. RPBE, without dispersion, has the same sign as r²SCAN+rVV10.", "zero_point_term_to_add_eV": {"r²SCAN+rVV10": -0.03}}, {"quantity": "reverse barrier", "definition": "The energy of the saddle less that of the path's end.", "eV": {"r²SCAN+rVV10": 0.64, "HSE06-D3(BJ)": 0.6, "rev-vdW-DF2": 0.53, "RPBE": 0.4, "ωB97M-V": 0.87}, "agreement": "The slab's 4 methods with dispersion span 0.34 eV, or 53% of r²SCAN+rVV10's value.", "zero_point_term_to_add_eV": {"r²SCAN+rVV10": -0.13}}, {"quantity": "largest rise", "definition": "Each method's own largest rise from one state to a later one, between the reactants and the products, among the states that it calculated. In r²SCAN+rVV10 it's from the adsorbed complex to the products apart.", "eV": {"r²SCAN+rVV10": 1.05, "HSE06-D3(BJ)": 0.98, "rev-vdW-DF2": 0.91, "RPBE": 0.74, "ωB97M-V": 1.05}, "agreement": "The slab's 4 methods with dispersion span 0.14 eV, or 13% of r²SCAN+rVV10's value."}, {"quantity": "adsorption energy", "definition": "The energy of the adsorbed complex less that of the reactants apart. It's negative where the gas binds. The value includes a change of the surface's own, in which N133–Hf158 parted. Only places near the reacting sites were searched.", "eV": {"r²SCAN+rVV10": -0.73, "HSE06-D3(BJ)": -0.75, "rev-vdW-DF2": -0.69, "RPBE": -0.45, "ωB97M-V": -0.69}, "agreement": "The slab's 4 methods with dispersion agree on the sign, and span 0.06 eV, or 8% of r²SCAN+rVV10's value. RPBE, without dispersion, has the same sign as r²SCAN+rVV10.", "zero_point_term_to_add_eV": {"r²SCAN+rVV10": 0.12}}, {"quantity": "reaction energy", "definition": "The energy of the products apart less that of the reactants apart. It's negative where the step releases energy. The surface after was relaxed from this path's end, and may not be in its lowest form.", "eV": {"r²SCAN+rVV10": 0.32, "HSE06-D3(BJ)": 0.23, "rev-vdW-DF2": 0.22, "RPBE": -0.38, "ωB97M-V": 0.36}, "agreement": "The slab's 4 methods with dispersion agree on the sign, and span 0.14 eV, or 44% of r²SCAN+rVV10's value. RPBE, without dispersion, has the opposite sign to r²SCAN+rVV10."}, {"quantity": "reaction energy to the lowest product found", "definition": "The same equation's energy, to the lowest product of a separate search over sites and conformers, which a learned potential proposed and DFT relaxed. No path to that product was calculated. This case's series take this value. Its route or site, before it relaxed: at the grafted Hf, with the molecule's hydrogen going straight to the NMe₂. In it Hf158 is bonded to N171, N175, N168, N151 and N133; N175 is bonded to H177, H178 and Hf158. It's the lower of the two in r²SCAN+rVV10, but in RPBE the product of the plain reaction energy lies lower.", "eV": {"r²SCAN+rVV10": 0.15, "HSE06-D3(BJ)": 0.13, "rev-vdW-DF2": 0.14, "RPBE": -0.22, "ωB97M-V": 0.14}, "agreement": "The slab's 4 methods with dispersion agree on the sign, and span 0.02 eV, or 13% of r²SCAN+rVV10's value. RPBE, without dispersion, has the opposite sign to r²SCAN+rVV10."}, {"quantity": "reaction energy before anything leaves", "definition": "The energy of the path's end less that of the reactants apart.", "eV": {"r²SCAN+rVV10": -0.49, "HSE06-D3(BJ)": -0.47, "rev-vdW-DF2": -0.39, "RPBE": -0.1, "ωB97M-V": -0.53}, "agreement": "The slab's 4 methods with dispersion agree on the sign, and span 0.14 eV, or 29% of r²SCAN+rVV10's value. RPBE, without dispersion, has the same sign as r²SCAN+rVV10.", "zero_point_term_to_add_eV": {"r²SCAN+rVV10": 0.1}}, {"quantity": "desorption energy of what leaves", "definition": "The energy of the products apart less that of the path's end. It includes the surface's relaxation afterwards, and no barrier to it was searched for.", "eV": {"r²SCAN+rVV10": 0.82, "HSE06-D3(BJ)": 0.7, "rev-vdW-DF2": 0.61, "RPBE": -0.29, "ωB97M-V": 0.89}, "agreement": "The slab's 4 methods with dispersion agree on the sign, and span 0.28 eV, or 34% of r²SCAN+rVV10's value. RPBE, without dispersion, has the opposite sign to r²SCAN+rVV10."}], "rate_constants": {"about": "log₁₀ of rates in s⁻¹ over one saddle at one site, by harmonic transition-state theory. Each takes its method's energies, and r²SCAN+rVV10's quantum vibrations of the atoms that the zero-point terms cover, with those under 50 cm⁻¹ raised to that. The spread is that of the methods with dispersion. It isn't the whole error, since tunnelling, other paths, anharmonic motion and the other atoms' entropy are left out. None is given where a barrier is too low for the theory, or from a molecule that the method binds by under 3kT. They haven't been checked against measurements, and aren't rates of growth or etching.", "tables": [{"of": "From the gas over the saddle. It's for a free site and an ideal gas at 1 Torr, and holds while adsorbed molecules mostly desorb again. None is given where they would mostly fill the site. The products lie above this saddle, so the whole step can be far slower.", "rates": [{"celsius": 100, "log10_per_second": {"r²SCAN+rVV10": 0.6, "HSE06-D3(BJ)": 0.7, "rev-vdW-DF2": 0.7, "RPBE": -1.5, "ωB97M-V": -2.0}, "spread_in_decades": 2.7}, {"celsius": 200, "log10_per_second": {"r²SCAN+rVV10": 0.8, "HSE06-D3(BJ)": 1.0, "rev-vdW-DF2": 0.9, "RPBE": -0.7, "ωB97M-V": -1.1}, "spread_in_decades": 2.1}, {"celsius": 300, "log10_per_second": {"r²SCAN+rVV10": 1.1, "HSE06-D3(BJ)": 1.2, "rev-vdW-DF2": 1.1, "RPBE": -0.2, "ωB97M-V": -0.6}, "spread_in_decades": 1.8}, {"celsius": 400, "log10_per_second": {"r²SCAN+rVV10": 1.2, "HSE06-D3(BJ)": 1.3, "rev-vdW-DF2": 1.3, "RPBE": 0.1, "ωB97M-V": -0.2}, "spread_in_decades": 1.5}]}, {"of": "From the adsorbed complex over the saddle. The molecule can desorb instead, so this doesn't rank gases by how readily they react. The products lie above this saddle, so the whole step can be far slower.", "rates": [{"celsius": 100, "log10_per_second": {"r²SCAN+rVV10": 3.0, "HSE06-D3(BJ)": 2.9, "rev-vdW-DF2": 3.6, "RPBE": 4.8, "ωB97M-V": 1.0}, "spread_in_decades": 2.6}, {"celsius": 200, "log10_per_second": {"r²SCAN+rVV10": 5.1, "HSE06-D3(BJ)": 5.1, "rev-vdW-DF2": 5.6, "RPBE": 6.5, "ωB97M-V": 3.6}, "spread_in_decades": 2.0}, {"celsius": 300, "log10_per_second": {"r²SCAN+rVV10": 6.5, "HSE06-D3(BJ)": 6.5, "rev-vdW-DF2": 6.9, "RPBE": 7.7, "ωB97M-V": 5.2}, "spread_in_decades": 1.7}, {"celsius": 400, "log10_per_second": {"r²SCAN+rVV10": 7.5, "HSE06-D3(BJ)": 7.4, "rev-vdW-DF2": 7.8, "RPBE": 8.5, "ωB97M-V": 6.4}, "spread_in_decades": 1.4}]}, {"of": "Backwards from the path's end over the saddle. The molecule can desorb instead, so this doesn't rank gases by how readily they react.", "rates": [{"celsius": 100, "log10_per_second": {"r²SCAN+rVV10": 5.6, "HSE06-D3(BJ)": 6.1, "rev-vdW-DF2": 7.1, "RPBE": null, "ωB97M-V": 2.6}, "spread_in_decades": 4.5}, {"celsius": 200, "log10_per_second": {"r²SCAN+rVV10": 7.1, "HSE06-D3(BJ)": 7.5, "rev-vdW-DF2": 8.3, "RPBE": null, "ωB97M-V": 4.7}, "spread_in_decades": 3.6}, {"celsius": 300, "log10_per_second": {"r²SCAN+rVV10": 8.0, "HSE06-D3(BJ)": 8.4, "rev-vdW-DF2": 9.0, "RPBE": null, "ωB97M-V": 6.1}, "spread_in_decades": 2.9}, {"celsius": 400, "log10_per_second": {"r²SCAN+rVV10": 8.7, "HSE06-D3(BJ)": 9.0, "rev-vdW-DF2": 9.6, "RPBE": null, "ωB97M-V": 7.1}, "spread_in_decades": 2.5}]}]}, "states": {"about": "All of these are r²SCAN+rVV10's, unless a key names another method. An atom's number is its place in the cell, and a bonded neighbour is any atom within about 1.3 times the sum of the covalent radii, which at a saddle can be a mere contact. Energies count from the surface before the step, with any arriving gas far away. An imaginary wavenumber is from DFT's curvature along a direction that the optimiser's model gave, so its size is a lower limit. Stiff vibrations are the harmonic ones above 1300 cm⁻¹, of the atoms around the reacting bonds alone. A slab's gap and edges are those of the whole thin slab at its k-points, surface states and underside included, so they aren't the material's own. Where a molecule has no bound empty level, its LUMO is a state of its box. The dipole is the whole cell's, and is positive where its positive end is on top.", "in_order": [{"state": "the surface before the step", "is": "a minimum", "lengths_Å": {"Hf158–N160": 2.06}, "bonded_neighbours_Å": {"Hf158": "N171 2.05, N160 2.06, N168 2.11, N151 2.13, N133 2.52, N94 2.75", "N160": "C159 1.45, C161 1.45, Hf158 2.06"}, "bader_charges_e": {"Hf158": 2.52, "N160": -1.25}, "gap_eV": {"r²SCAN+rVV10": 3.52, "HSE06-D3(BJ)": 4.1}, "band_edges_from_the_vacuum_eV": {"r²SCAN+rVV10": {"highest_filled": -4.53, "lowest_empty": -1.01}, "HSE06-D3(BJ)": {"highest_filled": -5.14, "lowest_empty": -1.04}}, "dipole_e_Å": 0.24}, {"state": "the arriving gas", "is": "a molecule of NH₃", "lengths_Å": {"N175–H176": 1.01}, "stiff_vibrations_per_cm": [1669, 1671, 3472, 3592, 3593], "bonded_neighbours_Å": {"N175": "H177 1.01, H176 1.01, H178 1.01", "H176": "N175 1.01"}, "bader_charges_e": {"N175": -1.05, "H176": 0.35}, "homo_lumo_gap_eV": {"r²SCAN+rVV10": 6.23, "HSE06-D3(BJ)": 6.76}}, {"state": "the adsorbed complex", "is": "a minimum off the path, the lowest that was found with the gas whole, which may lie at another site", "energy_eV": -0.73, "lengths_Å": {"N175–H176": 1.03, "N175–Hf158": 2.46, "H176–N143": 2.13}, "stiff_vibrations_per_cm": [1672, 1689, 3300, 3401, 3521], "bonded_neighbours_Å": {"N143": "H147 1.02, H149 1.02, Si89 1.75", "Hf158": "N151 2.05, N168 2.06, N171 2.06, N160 2.10, N175 2.46", "N175": "H177 1.02, H178 1.02, H176 1.03, Hf158 2.46", "H176": "N175 1.03"}, "bader_charges_e": {"N143": -1.55, "Hf158": 2.53, "N175": -1.17, "H176": 0.42, "sum over the atoms from the gas": 0.02}, "gap_eV": {"r²SCAN+rVV10": 3.66, "HSE06-D3(BJ)": 4.17}, "dipole_e_Å": 0.52, "other_bonds_since_the_reactants": "N94–Hf158 and N133–Hf158 parted"}, {"state": "the path's start", "is": "a minimum", "energy_eV": -0.65, "lengths_Å": {"H176–N160": 3.14, "Hf158–N175": 2.39, "N175–H176": 1.01, "Hf158–N160": 2.05}, "other_bonds_since_the_reactants": "N94–Hf158 and N133–Hf158 parted"}, {"state": "the saddle", "is": "a saddle", "energy_eV": 0.15, "lengths_Å": {"H176–N160": 1.32, "Hf158–N175": 2.26, "N175–H176": 1.28, "Hf158–N160": 2.28}, "angles_deg": {"N175–H176–N160": 144, "Hf158–N160–H176": 74, "H176–N175–Hf158": 75, "N160–Hf158–N175": 66}, "imaginary_wavenumber_per_cm": 1227, "stiff_vibrations_per_cm": [1505, 1663, 1687, 3359, 3560], "bonded_neighbours_Å": {"Hf158": "N151 2.02, N171 2.05, N168 2.07, N175 2.26, N160 2.28, H176 2.29", "N160": "H176 1.32, C159 1.45, C161 1.45, Hf158 2.28", "N175": "H177 1.01, H178 1.02, H176 1.28, Hf158 2.26", "H176": "N175 1.28, N160 1.32, Hf158 2.29"}, "bader_charges_e": {"Hf158": 2.53, "N160": -1.23, "N175": -1.34, "H176": 0.49}, "gap_eV": {"r²SCAN+rVV10": 3.66, "HSE06-D3(BJ)": 4.16}, "dipole_e_Å": 0.65, "other_bonds_since_the_reactants": "N94–Hf158 and N133–Hf158 parted"}, {"state": "the path's end", "is": "a minimum", "energy_eV": -0.49, "lengths_Å": {"H176–N160": 1.02, "Hf158–N175": 2.06, "N175–H176": 2.85, "Hf158–N160": 2.45}, "stiff_vibrations_per_cm": [1458, 1546, 3405, 3520, 3614], "bonded_neighbours_Å": {"Hf158": "N175 2.06, N151 2.06, N171 2.06, N168 2.08, N160 2.45", "N160": "H176 1.02, C159 1.47, C161 1.47, Hf158 2.45", "N175": "H177 1.01, H178 1.01, Hf158 2.06", "H176": "N160 1.02"}, "bader_charges_e": {"Hf158": 2.54, "N160": -1.1, "N175": -1.35, "H176": 0.38}, "gap_eV": {"r²SCAN+rVV10": 3.6, "HSE06-D3(BJ)": 4.12}, "dipole_e_Å": 0.61, "other_bonds_since_the_reactants": "N94–Hf158 and N133–Hf158 parted"}, {"state": "the surface after the step", "is": "a minimum", "lengths_Å": {"Hf158–N175": 2.03}, "stiff_vibrations_per_cm": [1540, 3471, 3602], "bonded_neighbours_Å": {"Hf158": "N151 2.00, N175 2.03, N168 2.04, N171 2.05", "N175": "H177 1.01, H178 1.02, Hf158 2.03"}, "bader_charges_e": {"Hf158": 2.49, "N175": -1.38}, "gap_eV": {"r²SCAN+rVV10": 3.63, "HSE06-D3(BJ)": 4.15}, "band_edges_from_the_vacuum_eV": {"r²SCAN+rVV10": {"highest_filled": -4.37, "lowest_empty": -0.74}, "HSE06-D3(BJ)": {"highest_filled": -4.96, "lowest_empty": -0.81}}, "dipole_e_Å": 0.66, "other_bonds_since_the_reactants": "N94–Hf158 and N133–Hf158 parted"}, {"state": "the leaving gas", "is": "a molecule of C₂H₇N", "lengths_Å": {"H176–N160": 1.01}, "stiff_vibrations_per_cm": [1477, 3517], "bonded_neighbours_Å": {"N160": "H176 1.01, C161 1.45, C159 1.45", "H176": "N160 1.01"}, "bader_charges_e": {"N160": -1.03, "H176": 0.34}, "homo_lumo_gap_eV": {"r²SCAN+rVV10": 5.15, "HSE06-D3(BJ)": 5.6}}]}, "structures": {"about": "Positions in Å of the reacting groups and the atoms that hold them, with the vacuum along +z. The slab is periodic in its plane, so two bonded atoms may be printed a cell apart. The minima and saddles are r²SCAN+rVV10's.", "the path's start": "N151 0.17 5.15 14.45; Hf158 0.66 5.13 16.46; C159 -0.93 4.52 19.11; N160 -0.93 4.76 17.69; C161 -2.27 4.88 17.15; H162 -1.42 5.33 19.67; H163 -1.46 3.59 19.36; H164 0.10 4.43 19.47; H165 -2.25 5.03 16.07; H166 -2.83 5.72 17.60; H167 -2.87 3.97 17.34; N168 1.65 3.34 16.88; N171 2.43 6.09 17.00; N175 -0.06 7.41 16.40; H176 -0.13 7.78 17.34; H177 0.58 8.02 15.88; H178 -0.97 7.56 15.95", "the saddle": "N151 0.19 5.22 14.44; Hf158 0.63 5.21 16.41; C159 -0.97 4.14 19.03; N160 -1.13 4.40 17.62; C161 -1.92 3.38 16.95; H162 -1.94 4.06 19.54; H163 -0.42 3.21 19.23; H164 -0.42 4.96 19.50; H165 -2.08 3.64 15.90; H166 -2.90 3.26 17.42; H167 -1.42 2.40 16.98; N168 1.54 3.44 16.98; N171 2.37 6.26 16.68; N175 -0.88 6.79 16.97; H176 -1.38 5.68 17.39; H177 -0.71 7.48 17.69; H178 -1.37 7.25 16.20", "the path's end": "N151 0.19 5.27 14.46; Hf158 0.49 5.53 16.48; C159 -2.47 5.24 18.03; N160 -1.90 5.05 16.69; C161 -2.24 3.72 16.16; H162 -3.56 5.09 18.03; H163 -2.03 4.51 18.71; H164 -2.22 6.23 18.40; H165 -1.99 3.67 15.11; H166 -3.30 3.49 16.28; H167 -1.64 2.97 16.69; N168 0.66 3.85 17.69; N171 2.49 5.99 16.66; N175 -0.23 7.35 17.11; H176 -2.33 5.74 16.07; H177 0.36 8.09 17.44; H178 -1.14 7.74 16.89"}, "run_times": ["search for the lowest product with the learned potential PET-MAD and D3(BJ), 4 runs (178 to 196 atoms): 630 to 1,109 s each on 16 vCPUs (AMD EPYC, Intel Xeon).", "first guesses at the step's saddles with the learned potential PET-MAD and D3(BJ), 4 runs (178 to 196 atoms): 626 to 1,481 s each on 16 vCPUs (AMD EPYC).", "relaxations with a learned potential, and not DFT, 5 runs (168 to 186 atoms): 40 to 75 s each on one shared H100.", "checks of the proposed structures with the learned potential PET-MAD and D3(BJ), 5 runs (178 to 196 atoms): 77 to 571 s each on 8 vCPUs (AMD EPYC, Intel Xeon).", "r²SCAN+rVV10 relaxation in our DFT code, with the learned potential PET-MAD choosing the steps, 24 runs (159 to 186 atoms): 33 to 206 s each on 16 vCPUs (AMD EPYC, AMD EPYC 9755, Intel Xeon).", "r²SCAN+rVV10 single point in our DFT code, with a search for lower electronic states, 27 runs (159 to 186 atoms): 46 to 524 s each on 16 vCPUs (AMD EPYC, Intel Xeon).", "r²SCAN+rVV10 relaxation of a molecule in our DFT code, with the learned potential PET-MAD choosing the steps (37 atoms): 147 s on 16 vCPUs (AMD EPYC).", "r²SCAN+rVV10 single point of a molecule in our DFT code, with a search for lower electronic states (37 atoms): 45 s on 16 vCPUs (AMD EPYC).", "r²SCAN+rVV10 relaxation of a molecule in our DFT code, with the learned potential PET-MAD choosing the steps, 3 runs (4 to 10 atoms): 14 to 34 s each on 8 vCPUs (AMD EPYC, Intel Xeon).", "r²SCAN+rVV10 single point of a molecule in our DFT code, with a search for lower electronic states, 3 runs (4 to 10 atoms): 14 to 30 s each on 8 vCPUs (AMD EPYC, Intel Xeon).", "search for the step's paths with the learned potential PET-MAD and D3(BJ) (178 atoms): 7,952 s on 16 vCPUs (AMD EPYC).", "searches for saddles and their ends with a learned potential, and not DFT, 3 runs (178 atoms): 4 to 656 s each on one shared H100.", "turning groups about their bonds, with no energies: 4 s on 4 vCPUs (AMD EPYC).", "r²SCAN+rVV10 search for saddles and their ends in our DFT code, with the learned potential PET-MAD choosing the steps (178 atoms): 1,471 s on 16 vCPUs (AMD EPYC).", "rev-vdW-DF2 single point in our DFT code, with a search for lower electronic states, 2 runs (168 to 174 atoms): 73 to 114 s each on 16 vCPUs (AMD EPYC, Intel Xeon).", "RPBE single point in our DFT code, with a search for lower electronic states, 2 runs (168 to 174 atoms): 47 to 48 s each on 16 vCPUs (AMD EPYC, Intel Xeon).", "HSE06-D3(BJ) single point in our DFT code, with a search for lower electronic states, 2 runs (168 to 174 atoms): 184 to 210 s each on 16 vCPUs (AMD EPYC).", "ωB97M-V single point in our DFT code, with a search for lower electronic states, 2 runs (168 to 174 atoms): 743 to 840 s each on 16 vCPUs (Intel Xeon).", "rev-vdW-DF2 single point of a molecule in our DFT code, with a search for lower electronic states, 2 runs (4 to 10 atoms): 11 to 23 s each on 8 vCPUs (AMD EPYC).", "RPBE single point of a molecule in our DFT code, with a search for lower electronic states, 2 runs (4 to 10 atoms): 7 to 14 s each on 8 vCPUs (AMD EPYC).", "HSE06-D3(BJ) single point of a molecule in our DFT code, with a search for lower electronic states, 2 runs (4 to 10 atoms): 15 to 26 s each on 8 vCPUs (AMD EPYC).", "ωB97M-V single point of a molecule in our DFT code, with a search for lower electronic states, 2 runs (4 to 10 atoms): 38 to 53 s each on 8 vCPUs (AMD EPYC).", "rev-vdW-DF2 single points on 4 structures in our DFT code, with a search for lower electronic states (178 atoms): 187 s on 16 vCPUs (AMD EPYC).", "RPBE single points on 4 structures in our DFT code, with a search for lower electronic states (178 atoms): 141 s on 16 vCPUs (AMD EPYC).", "HSE06-D3(BJ) single points on 4 structures in our DFT code, with a search for lower electronic states (178 atoms): 2,493 s on 16 vCPUs (Intel Xeon).", "ωB97M-V single points on 4 structures in our DFT code, with a search for lower electronic states (178 atoms): 2,131 s on 16 vCPUs (AMD EPYC).", "r²SCAN+rVV10 force constants by finite differences in our DFT code, 5 runs (168 to 178 atoms): 376 to 1,787 s each on 16 vCPUs (AMD EPYC, Intel Xeon).", "r²SCAN+rVV10 force constants by finite differences in our DFT code, 2 runs (4 to 10 atoms): 47 to 87 s each on 8 vCPUs (AMD EPYC)."]}